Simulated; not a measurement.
{"formula": "La12AgIn3", "space_group": "P4/mmm", "property": "orbital make-up of the electronic states", "method": {"name": "r²SCAN, with Löwdin's projections of the states", "program": "our DFT code", "known_error": "In our tests on 61 crystals, our DFT code and VASP agreed within 0.05 eV on a centre and 1 point on a share nine times in ten, but another choice of orbitals often changes a share by 10 to 60% of itself, and typically moves a centre by 0.1 eV, or by 0.3 for an early metal's d and 0.7 for a metal's p."}, "notes": ["Our DFT code projects the states on free atoms' orbitals, made orthogonal by Löwdin's method, and our own script averages over energy, so counts and shares are approximate.", "A shell's centre is the mean energy of the middle 80% of its filled states, over all its element's atoms, and its marks are the means around their 10% and 90% points. Its count includes its share of the bonds, so a formally empty shell has one too.", "Energies are from the Fermi level, and states are counted down to −12 eV, or −17 for La 5d, In 5s and In 5p. A shell may have gaps between its marks, so its centre is a mean and needn't be a level. Weight in a distant band can pull a mark far out, and the centre too.", "Densities of states are of both spins, and are converged to about 5%, except beside narrow peaks and in dips. Those at the Fermi level are averaged over about 0.1 eV, so beside a steep edge they take in its tail.", "The rest of the states lies in shells that aren't named, such as most elements' outer s, or in no orbital, as between the atoms. Most metals' empty p shells aren't projected on, so their neighbours' counts and shares take in part of that weight.", "The d shell of La is wide enough to take in part of the neighbours' states, so its weight in the filled states and at the Fermi level can be too high.", "The f shell of La is empty in the free atom, so its count is mixed in from other states, and its weight in the filled states and at the Fermi level depends much on the projection.", "These states are calculated without spin–orbit coupling, which would split In 5p."], "caution": "The crystal's structure or ground state is in some doubt; see the notes after the results.", "values": {"filled_shells": {"La 5d": {"electrons_per_atom": 2.3, "centre_eV": -0.99, "lower_mark_eV": -3.2, "upper_mark_eV": -0.2}, "La 4f": {"electrons_per_atom": 0.1, "centre_eV": -0.73, "lower_mark_eV": -2.4, "upper_mark_eV": -0.1}, "Ag 4d": {"electrons_per_atom": 9.7, "centre_eV": -4.49, "lower_mark_eV": -4.6, "upper_mark_eV": -4.4}, "In 5s": {"electrons_per_atom": 1.2, "centre_eV": -5.15, "lower_mark_eV": -5.5, "upper_mark_eV": -4.4}, "In 5p": {"electrons_per_atom": 2.1, "centre_eV": -1.18, "lower_mark_eV": -2.0, "upper_mark_eV": -0.4}}, "states_at_the_fermi_level_per_eV_per_atom": 1.16, "mean_states_per_eV_per_atom_in_ranges_from_the_fermi_level": {"−1.5 to 0 eV": 1.27, "−0.3 to 0 eV": 1.19, "0 to 0.3 eV": 1.25, "0 to 1.5 eV": 1.44}, "shares_at_the_fermi_level_percent": {"La 5d": 76, "In 5p": 8, "La 4f": 7, "Ag 4d": 1, "the rest": 7}, "states_at_the_fermi_level_per_eV_per_atom_of_its_element": {"La 5d": 1.19, "La 4f": 0.11, "Ag 4d": 0.097, "In 5s": 0.012, "In 5p": 0.51}}, "structure": {"cell": {"a": 5.086, "c": 20.014}, "sites": [["La", "1a", 0, 0, 0], ["La", "1b", 0, 0, 0.5], ["La", "2g", 0, 0, 0.2441], ["La", "4i", 0, 0.5, 0.1212], ["La", "4i", 0, 0.5, 0.3733], ["Ag", "1c", 0.5, 0.5, 0], ["In", "1d", 0.5, 0.5, 0.5], ["In", "2h", 0.5, 0.5, 0.246]], "relaxed_in": "r²SCAN", "starting_structure": "a calculated one from the Alexandria database"}, "ground_state": {"method": "r²SCAN", "program": "our DFT code", "energy_above_hull_meV_per_atom": 38, "magnetic_order": "ferrimagnetic", "kind_of_order_is_decided_in_this_method": false}, "notes_on_the_results": {"notes": ["Within 1.5 eV of the Fermi level the density of states, per eV and atom and averaged over about 0.1 eV, is highest (2.11) at +1.15 eV. Within 1.5 eV of the Fermi level it is lowest (0.90) at the lower end of that range.", "The remaining notes are on the crystal's structure and ground state.", "The magnetic order is undecided, since the lowest states are too close to rank with confidence. DFT often gives a metal weak moments that the real one lacks, so this one's may not be real."]}, "run_times": {"this_property": ["Our DFT code, r²SCAN single point with density of states, 2 runs (16 atoms, 676-point k-mesh for the density of states, spin-polarised): 2.3 min (363 k-points) and 3.6 min (147 k-points) on 16 vCPUs."]}}